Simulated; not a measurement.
{"formula": "Zr2Ru3Sb2", "space_group": "R3m", "property": "effective masses", "method": {"name": "r²SCAN without spin–orbit coupling or phonons, as the bare bands' conductivity masses, averaged over each edge's carriers at 300 K", "program": "The DFT code and BoltzTraP2 26.3.1", "known_error": "We have no test on the edges of a gap that may lie between d levels, whose masses depend strongly on the functional."}, "notes": ["A carrier's mass is the harmonic mean over directions.", "The distance to the next band is the least at one k-point, among the states within 0.1 eV of the edge.", "Spin–orbit coupling on its heavy atoms can change the masses markedly.", "Coordinates of k are in the reciprocal axes of the conventional cell."], "caution": "The crystal's structure or ground state is in some doubt; see the notes after the results.", "structure": {"cell": {"a": 4.504, "c": 21.958}, "sites": [["Zr", "3a", 0, 0, 0], ["Zr", "3a", 0, 0, 0.4922], ["Ru", "3a", 0, 0, 0.1245], ["Ru", "3a", 0, 0, 0.6185], ["Ru", "3a", 0, 0, 0.8729], ["Sb", "3a", 0, 0, 0.2511], ["Sb", "3a", 0, 0, 0.7433]], "relaxed_in": "r²SCAN", "starting_structure": "a calculated one from the Open Quantum Materials Database"}, "values": {"electron_mass_mₑ": 2.8, "electron_masses_by_direction_mₑ": {"in the ab plane": 3.4, "along c": 2.2}, "electron_density_of_states_mass_mₑ": 10, "effective_density_of_conduction_states_at_300_K_per_cm3": 8e+20, "conduction_bottom_at": "near k = (0.21, 0.39, 0.99)", "distance_to_the_next_conduction_band_eV": 0.0, "hole_mass_mₑ": 0.44, "hole_masses_by_direction_mₑ": {"in the ab plane": 0.42, "along c": 0.48}, "hole_density_of_states_mass_mₑ": 0.92, "effective_density_of_valence_states_at_300_K_per_cm3": 2.2e+19, "valence_top_at": "Γ", "distance_to_the_next_valence_band_eV": 0.0}, "ground_state": {"method": "r²SCAN", "program": "dft", "energy_above_hull_meV_per_atom": 0, "magnetic_order": "none"}, "notes_on_the_results": {"notes": ["The remaining notes are on the crystal's structure and ground state.", "Without spin–orbit coupling, a narrow gap in r²SCAN of a compound of Sb, Te, Hg or Tl can be too wide as well as too narrow."]}, "run_times": {"this_property": ["r²SCAN single point with band energies, 2 runs (7 atoms, 196 k-points): 8 s (bands at 2 k-points) and 19 s (bands at 58 k-points) on 4 vCPUs (AMD EPYC).", "r²SCAN single point with band energies, 5 runs (7 atoms, 196 k-points): from 11 s (bands at 249 k-points) to 19 s (bands at 320 k-points) on 16 vCPUs (AMD EPYC), summing to 69 s.", "BoltzTraP2, band interpolation and Boltzmann transport (7 atoms, 6 bands, 827 irreducible k-points): 56 s on 4 vCPUs (AMD EPYC).", "Together these used 24 vCPU-minutes."]}}